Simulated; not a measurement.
{"formula": "Cs2KPuCl6", "space_group": "P2_1/c", "property": "band gap", "method": {"name": "HSE06, without phonons or spin–orbit coupling", "program": "dft", "known_error": "We have no test on such magnets, and in our tests on four magnetic dioxides of actinides HSE06 missed the measured gap by 0.3 eV on average."}, "notes": ["Whether the gap is direct is judged in the zone of the magnetic cell, which is twice as large as the crystal's primitive cell and folds its bands.", "Spin–orbit coupling, which is left out, splits a partly filled f shell, and may change this gap markedly.", "The remaining notes are on the crystal's structure and ground state.", "A partly filled 5f shell has several states in r²SCAN, and a calculation can end in one that is up to 0.1 eV per atom above the lowest, with another gap and another ranking of the magnetic orders.", "r²SCAN puts the filled 5f levels of plutonium too high and the empty ones too low, so the real gap may be much wider than r²SCAN's, as it was by 1.5 to 2 eV in our tests of three dioxides.", "r²SCAN+rVV10 can choose the wrong magnetic order, or give one to a crystal that really has none."], "caution": "The crystal's structure or ground state is in some doubt; see the notes after the results.", "values": {"band_gap_eV": 3.77, "gap_type": "direct", "least_direct_gap_eV": 3.77, "band_gap_with_spin_orbit_eV": null}, "structure": {"cell": {"a": 7.665, "b": 8.059, "c": 13.651, "beta": 124.41}, "sites": [["Cs", "4e", 0.2684, 0.0584, 0.7508], ["K", "2a", 0, 0, 0], ["Pu", "2d", 0.5, 0, 0.5], ["Cl", "4e", 0.1977, 0.0117, 0.2629], ["Cl", "4e", 0.2439, 0.685, 0.0342], ["Cl", "4e", 0.352, 0.2151, 0.0349]], "relaxed_in": "r²SCAN+rVV10", "starting_structure": "a calculated one from the Alexandria database"}, "ground_state": {"method": "r²SCAN+rVV10", "program": "dft", "energy_above_hull_meV_per_atom": 10, "band_gap_eV": 1.16, "band_gap_with_spin_orbit_eV": 0.98, "magnetic_order": "antiferromagnetic", "kind_of_order_is_decided_in_this_method": false}, "notes_on_the_results": {"notes": ["HSE06 with spin–orbit coupling isn't set up here for magnets. The change that the coupling makes in r²SCAN+rVV10 would leave a gap of 3.59 eV, but what it does to this partly filled shell there needn't hold in HSE06.", "The remaining notes are on the crystal's structure and ground state.", "The ground state's moments on plutonium are the spins alone, without the orbital moments that spin–orbit coupling brings. The real moments on plutonium, and their order, may be quite different, or they may vanish.", "The magnetic order is undecided, since the lowest states are too close to rank with confidence.", "The ground state's band edges weren't searched for again with spin–orbit coupling, so its gap with that may be too wide."]}, "run_times": {"this_property": ["HSE06 single point with band energies, 2 runs (40 atoms, 4 k-points, bands at 6 k-points, spin-polarised): 48 to 79 min each on 32 vCPUs (Intel Xeon).", "PBEsol+U single point, 2 runs (40 atoms, 2 k-points, spin-polarised): 39 s to 2.7 min each on 4 vCPUs (Intel Xeon).", "PBEsol+U search for the lowest filling of the orbitals (40 atoms, 2 k-points, spin-polarised, light settings): 5.8 min on 4 vCPUs (Intel Xeon).", "Together these used 68 vCPU-hours."]}}